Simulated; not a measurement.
{"material": "amorphous Hf₂La₂O₇ on Si₃Ge", "family": "amorphous insulators on silicon, germanium and other cubic channels", "design": {"channel": "Si3Ge", "host": "Hf", "guest": "La", "share": 0.5, "nitrogen": 0}, "what": "one cell of amorphous Hf₂La₂O₇", "formula": "Hf18La18O63", "method": "Quenched from the melt with the learned potential PET-MAD, which also gave the vibrations, and relaxed with its cell in r²SCAN (our DFT code). The gap with vibrations is from one snapshot, so its difference from the gap at rest is noisy. A gap is at Γ. It passes over one filled level for every 20 anions, and up to as many empty ones that are spread over fewer than ten atoms. The optical permittivity is from r²SCAN in VASP.", "check_against_measurements": {"summary": "This method failed its check, against internal photoemission from one group on 12 channels and photoemission from seven groups on silicon. Between channels, a change in the insulator's conduction edge over the channel's valence edge was 0.68 eV off (root mean square), where 0.5 was allowed and predicting no change gives 0.70. A change of insulator was 0.69 eV off for electrons, against 0.64, and 0.87 for holes, against 0.92. Without silica, both were about twice as far off as predicting no change. Against internal photoemission, the conduction edges of insulators other than silica lay 0.5 eV too low on silicon, on average, and 0.5 eV too high on germanium. Barriers for holes were 0.7 eV too high on average, and Al₂O₃'s and HfO₂'s on silicon 0.9 to 2.3 eV too high. Nine of the alloy channels weren't compared, SiGe among them. The channel's gap, which the barrier for electrons subtracts, is unchecked, as are the density, the permittivity and the bonds.", "properties": {}}, "caveats": ["By our own rule, a cell is partly crystallised if its cations' strongest Bragg peak is over half a perfect crystal's. Glassy ones have 0.15 to 0.4 of it, and some lie between.", "The hybrid's gaps of these glasses can miss those of real films by about 2 eV either way. Silica's is 9.9 eV against a measured 8.9 (Afanas'ev and Stesmans, 2000)."], "quench_ps": 14.4, "partly_crystallised": false, "density_g_cm3": 7.524, "optical_permittivity_zz": 4.188, "gap_ev": {"r2scan": 4.224, "hse06": 5.318, "dielectric_dependent_pbe0": 5.963, "dielectric_dependent_pbe0_with_vibrations": 5.901}, "cations": {"Hf": {"anions_around": 5.944, "median_bond_angstrom": 2.09}, "La": {"anions_around": 6.944, "median_bond_angstrom": 2.479}}, "largest_force_left_ev_angstrom": 0.029, "structure_from_learned_potential": {"lattice_angstrom": [[11.504, 0.0, 0.0], [0.0, 11.504, 0.0], [0.0, 0.0, 11.504]], "sites_fractional": [["Hf", 0.8514, 0.0319, 0.4571], ["O", 0.5623, 0.9127, 0.5816], ["O", 0.9967, 0.9769, 0.8663], ["La", 0.0258, 0.5944, 0.6529], ["Hf", 0.3334, 0.106, 0.4753], ["La", 0.7271, 0.8831, 0.6985], ["La", 0.0302, 0.8452, 0.253], ["Hf", 0.3531, 0.1269, 0.2181], ["O", 0.4987, 0.7809, 0.3901], ["O", 0.4312, 0.8973, 0.774], ["O", 0.9331, 0.5517, 0.8754], ["La", 0.6357, 0.2619, 0.7511], ["O", 0.7423, 0.0821, 0.7581], ["O", 0.2894, 0.9771, 0.5887], ["O", 0.6654, 0.4895, 0.7564], ["La", 0.7092, 0.5115, 0.5529], ["La", 0.9309, 0.1767, 0.1854], ["O", 0.045, 0.76, 0.0276], ["Hf", 0.5611, 0.5365, 0.0755], ["La", 0.0868, 0.9651, 0.6822], ["O", 0.2055, 0.1242, 0.3447], ["O", 0.9009, 0.9355, 0.5918], ["O", 0.2822, 0.9833, 0.1492], ["O", 0.2235, 0.4171, 0.3843], ["La", 0.3777, 0.8156, 0.2091], ["Hf", 0.1945, 0.6181, 0.3719], ["O", 0.0137, 0.9831, 0.1034], ["O", 0.5114, 0.1269, 0.1433], ["La", 0.6271, 0.2633, 0.3177], ["Hf", 0.7698, 0.6183, 0.8315], ["Hf", 0.1201, 0.2683, 0.4121], ["O", 0.3282, 0.6085, 0.2473], ["O", 0.2053, 0.7896, 0.3321], ["O", 0.06, 0.3122, 0.254], ["Hf", 0.6407, 0.0199, 0.0896], ["Hf", 0.7273, 0.7533, 0.2727], ["O", 0.8235, 0.3039, 0.3182], ["Hf", 0.8814, 0.1202, 0.8608], ["O", 0.5561, 0.4014, 0.4566], ["O", 0.8313, 0.6375, 0.6639], ["Hf", 0.9422, 0.2822, 0.6195], ["O", 0.2283, 0.2349, 0.5482], ["O", 0.6314, 0.9212, 0.2295], ["O", 0.8891, 0.6839, 0.2729], ["O", 0.0846, 0.5637, 0.2258], ["La", 0.3965, 0.3087, 0.9426], ["La", 0.9258, 0.477, 0.3346], ["O", 0.5254, 0.6014, 0.5915], ["O", 0.6877, 0.0896, 0.4324], ["O", 0.5775, 0.673, 0.1817], ["O", 0.9247, 0.0057, 0.3104], ["O", 0.8124, 0.8047, 0.1164], ["La", 0.1658, 0.0557, 0.9952], ["O", 0.4819, 0.1545, 0.8449], ["O", 0.146, 0.4611, 0.9669], ["La", 0.9247, 0.6083, 0.0818], ["Hf", 0.7375, 0.3482, 0.0375], ["O", 0.5897, 0.3563, 0.9452], ["O", 0.2725, 0.2207, 0.0929], ["O", 0.8168, 0.2887, 0.8775], ["O", 0.7779, 0.3188, 0.6094], ["O", 0.0447, 0.625, 0.4626], ["O", 0.8313, 0.7821, 0.8647], ["O", 0.7275, 0.5479, 0.9961], ["O", 0.0146, 0.2077, 0.9672], ["O", 0.9763, 0.163, 0.4845], ["La", 0.4968, 0.5796, 0.3626], ["O", 0.4457, 0.1642, 0.6016], ["Hf", 0.3898, 0.058, 0.7355], ["Hf", 0.5842, 0.9398, 0.4127], ["O", 0.331, 0.7806, 0.9996], ["Hf", 0.5003, 0.56, 0.7597], ["O", 0.6502, 0.4186, 0.1756], ["Hf", 0.4752, 0.7883, 0.8994], ["O", 0.4075, 0.2325, 0.3578], ["O", 0.7028, 0.6074, 0.3752], ["O", 0.4181, 0.4367, 0.0974], ["La", 0.2247, 0.4262, 0.1679], ["O", 0.2358, 0.0736, 0.8059], ["O", 0.4238, 0.4046, 0.7473], ["La", 0.3926, 0.78, 0.5891], ["O", 0.313, 0.605, 0.499], ["O", 0.9802, 0.1464, 0.7201], ["O", 0.7489, 0.8629, 0.4135], ["O", 0.4889, 0.6062, 0.935], ["O", 0.6161, 0.7225, 0.7938], ["O", 0.0107, 0.3903, 0.4995], ["O", 0.3646, 0.6773, 0.7676], ["Hf", 0.9086, 0.8785, 0.9906], ["O", 0.7319, 0.1921, 0.1167], ["O", 0.907, 0.3988, 0.0712], ["Hf", 0.0014, 0.381, 0.9109], ["O", 0.1194, 0.7578, 0.7354], ["O", 0.0213, 0.3892, 0.7366], ["La", 0.195, 0.6757, 0.9024], ["O", 0.4231, 0.0036, 0.3558], ["O", 0.5574, 0.9069, 0.993], ["La", 0.3678, 0.3845, 0.5405], ["O", 0.7958, 0.0189, 0.9886]]}, "structure_after_r2scan": {"lattice_angstrom": [[10.984, -0.337, 0.028], [-0.337, 11.3, 0.796], [0.028, 0.796, 12.019]], "sites_fractional": [["Hf", 0.8658, 0.0853, 0.4559], ["O", 0.5884, 0.8191, 0.5773], ["O", 0.9932, 0.9867, 0.8568], ["La", 0.0017, 0.622, 0.6158], ["Hf", 0.3779, 0.1051, 0.4864], ["La", 0.7218, 0.8877, 0.7069], ["La", 0.9814, 0.8341, 0.2941], ["Hf", 0.346, 0.1251, 0.219], ["O", 0.514, 0.7202, 0.3765], ["O", 0.5161, 0.9199, 0.7905], ["O", 0.9453, 0.5666, 0.8489], ["La", 0.6422, 0.307, 0.6687], ["O", 0.8149, 0.1877, 0.6853], ["O", 0.3085, 0.9873, 0.6295], ["O", 0.6415, 0.5034, 0.7517], ["La", 0.6495, 0.6185, 0.5472], ["La", 0.9874, 0.1702, 0.1503], ["O", 0.0329, 0.7733, 0.0065], ["Hf", 0.5664, 0.505, 0.0779], ["La", 0.0934, 0.0193, 0.6665], ["O", 0.2358, 0.121, 0.3642], ["O", 0.8935, 0.9661, 0.5934], ["O", 0.2808, 0.9759, 0.17], ["O", 0.2652, 0.4199, 0.388], ["La", 0.3808, 0.7982, 0.2156], ["Hf", 0.1611, 0.5932, 0.3667], ["O", 0.0002, 0.9728, 0.1028], ["O", 0.5062, 0.1195, 0.1264], ["La", 0.6515, 0.2109, 0.279], ["Hf", 0.7668, 0.6184, 0.8259], ["Hf", 0.1514, 0.2682, 0.4134], ["O", 0.3069, 0.6034, 0.2471], ["O", 0.1809, 0.7707, 0.3194], ["O", 0.0906, 0.2938, 0.2572], ["Hf", 0.6414, 0.9997, 0.0825], ["Hf", 0.6913, 0.7311, 0.2551], ["O", 0.8195, 0.2565, 0.3938], ["Hf", 0.9018, 0.1469, 0.8415], ["O", 0.514, 0.418, 0.5335], ["O", 0.8074, 0.6956, 0.6659], ["Hf", 0.9609, 0.3129, 0.6133], ["O", 0.2654, 0.2217, 0.5514], ["O", 0.5918, 0.9125, 0.239], ["O", 0.8553, 0.6741, 0.2197], ["O", 0.0595, 0.5348, 0.237], ["La", 0.4011, 0.2526, 0.9402], ["La", 0.8691, 0.4703, 0.3613], ["O", 0.4437, 0.6019, 0.6307], ["O", 0.6864, 0.0455, 0.4301], ["O", 0.5654, 0.6443, 0.1661], ["O", 0.9412, 0.0338, 0.3261], ["O", 0.7637, 0.865, 0.1178], ["La", 0.1822, 0.9719, 0.999], ["O", 0.5317, 0.1841, 0.8153], ["O", 0.1467, 0.4909, 0.9634], ["La", 0.9336, 0.5865, 0.0782], ["Hf", 0.751, 0.3359, 0.0172], ["O", 0.5749, 0.3633, 0.9788], ["O", 0.2601, 0.224, 0.1031], ["O", 0.8299, 0.3145, 0.8661], ["O", 0.8289, 0.4345, 0.5765], ["O", 0.9883, 0.6429, 0.4236], ["O", 0.8169, 0.7789, 0.8808], ["O", 0.7393, 0.5337, 0.9877], ["O", 0.0284, 0.2162, 0.9464], ["O", 0.017, 0.1744, 0.5164], ["La", 0.4747, 0.4964, 0.3428], ["O", 0.5086, 0.1436, 0.5984], ["Hf", 0.4294, 0.0619, 0.7444], ["Hf", 0.5922, 0.8919, 0.416], ["O", 0.2955, 0.8037, 0.9779], ["Hf", 0.4744, 0.5616, 0.7932], ["O", 0.7041, 0.3981, 0.1746], ["Hf", 0.464, 0.7823, 0.9121], ["O", 0.4591, 0.1974, 0.3436], ["O", 0.687, 0.5636, 0.3661], ["O", 0.44, 0.4092, 0.1741], ["La", 0.2269, 0.4395, 0.1515], ["O", 0.2937, 0.0858, 0.8493], ["O", 0.3698, 0.41, 0.7959], ["La", 0.3354, 0.7768, 0.5875], ["O", 0.216, 0.6048, 0.5301], ["O", 0.0419, 0.1938, 0.7299], ["O", 0.7553, 0.8056, 0.3889], ["O", 0.4517, 0.59, 0.9665], ["O", 0.6036, 0.7061, 0.8235], ["O", 0.0541, 0.4042, 0.4786], ["O", 0.356, 0.7086, 0.7886], ["Hf", 0.888, 0.8868, 0.9859], ["O", 0.7574, 0.1692, 0.1076], ["O", 0.93, 0.3815, 0.0521], ["Hf", 0.0167, 0.3974, 0.8885], ["O", 0.1268, 0.7788, 0.6823], ["O", 0.0537, 0.4256, 0.7155], ["La", 0.1578, 0.6946, 0.8688], ["O", 0.4177, 0.9459, 0.4287], ["O", 0.5223, 0.8901, 0.0237], ["La", 0.3064, 0.422, 0.6043], ["O", 0.7726, 0.0281, 0.9351]]}, "run_times": ["r²SCAN and HSE06 on the channel's crystal in our DFT code (8 atoms): 120 s on 16 vCPUs (Intel Xeon).", "melt, quench and vibrations of the glass with PET-MAD, 6 runs (99 atoms): 818 to 2,254 s each on 4 vCPUs (AMD EPYC, Intel Xeon).", "r²SCAN relaxation of the glass in our DFT code, 6 runs (99 atoms): 129 to 934 s each on 16 vCPUs (AMD EPYC, Intel Xeon).", "levels of the glass in our DFT code, once with HSE06 and twice with dielectric-dependent PBE0, 6 runs (99 atoms): 466 to 1,230 s each on 16 vCPUs (AMD EPYC, Intel Xeon).", "melt and quench of the insulator on the channel with PET-MAD, 10 runs (214 atoms): 707 to 1,330 s each on 16 vCPUs (AMD EPYC, Intel Xeon).", "r²SCAN relaxation of the stack in our DFT code, 10 runs (214 atoms): 300 to 635 s each on 16 vCPUs (AMD EPYC, Intel Xeon)."]}